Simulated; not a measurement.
{"formula": "BiCuHfS4", "space_group": "Imma", "property": "band gap", "method": {"name": "HSE06, without phonons or spin–orbit coupling, but for the values that name the coupling", "program": "dft", "known_error": "In our tests on nine compounds of Cu with an early transition metal, HSE06 was usually too wide, by 0.3 eV on average, and in two such oxides of Ag it was within 0.25."}, "notes": ["The change that spin–orbit coupling makes to the gap is from HSE06 made self-consistent with it.", "Coordinates of k are in the reciprocal axes of the conventional cell."], "structure": {"cell": {"a": 7.492, "b": 7.591, "c": 10.902}, "sites": [["Bi", "4a", 0, 0, 0], ["Cu", "4e", 0, 0.25, 0.6212], ["Hf", "4c", 0.25, 0.25, 0.25], ["S", "8h", 0, 0.0139, 0.2553], ["S", "8i", 0.2324, 0.25, 0.4825]], "relaxed_in": "r²SCAN", "starting_structure": "a calculated one from the Alexandria database"}, "values": {"band_gap_eV": 1.18, "gap_type": "indirect", "valence_top_at": "zone-boundary point k = (0, 0, 1)", "conduction_bottom_at": "Γ", "least_direct_gap_eV": 1.36, "least_direct_gap_at": "zone-boundary point k = (0, 0, 1)", "band_gap_with_spin_orbit_eV": 1.13, "least_direct_gap_with_spin_orbit_eV": 1.3}, "ground_state": {"method": "r²SCAN", "program": "dft", "energy_above_hull_meV_per_atom": 23, "band_gap_eV": 0.63, "band_gap_with_spin_orbit_eV": 0.59, "magnetic_order": "none"}, "notes_on_the_results": {"notes": ["The coupling changes the ground state's gap, and its direct gaps on average, by so little that the bands are taken not to be inverted by it."]}, "run_times": {"this_property": ["HSE06 single point with band energies, 2 runs (14 atoms, bands at 5 k-points): 26 s (16 k-points) and 70 s (48 k-points) on 16 vCPUs (AMD EPYC).", "HSE06+SOC single point (14 atoms, 48 k-points): 2.1 min on 32 vCPUs (AMD EPYC).", "Together these used 92 vCPU-minutes."]}}